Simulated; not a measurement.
{"formula": "K4HfO4", "space_group": "P-1", "property": "band gap", "method": {"name": "HSE06, without phonons or spin–orbit coupling, but for the values that name the coupling", "program": "dft", "known_error": "In our tests on crystals other than halides to which it gave 4 to 6 eV, HSE06 missed 14 measured band gaps by 0.4 eV on average, nearly always too narrow, and 28 edges of absorption by as much, either way."}, "notes": ["The change that spin–orbit coupling makes to the gap is from HSE06 made self-consistent with it.", "Coordinates of k are in the reciprocal axes of the conventional cell."], "structure": {"cell": {"a": 6.534, "b": 6.528, "c": 9.774, "alpha": 71.92, "beta": 80.25, "gamma": 67.09}, "sites": [["K", "2i", 0.2245, 0.4582, 0.114], ["K", "2i", 0.2391, 0.2603, 0.523], ["K", "2i", 0.2656, 0.9059, 0.329], ["K", "2i", 0.2724, 0.0145, 0.941], ["Hf", "2i", 0.2791, 0.6548, 0.7449], ["O", "2i", 0.0371, 0.7924, 0.8746], ["O", "2i", 0.145, 0.6565, 0.5799], ["O", "2i", 0.4584, 0.3443, 0.8557], ["O", "2i", 0.466, 0.8439, 0.6933]], "relaxed_in": "r²SCAN", "starting_structure": "a calculated one from the Materials Project"}, "values": {"band_gap_eV": 4.36, "gap_type": "indirect", "valence_top_at": "zone-boundary point k = (0.5, 0.5, 0)", "conduction_bottom_at": "Γ", "least_direct_gap_eV": 4.42, "least_direct_gap_at": "Γ", "band_gap_with_spin_orbit_eV": 4.36, "least_direct_gap_with_spin_orbit_eV": 4.42}, "ground_state": {"method": "r²SCAN", "program": "dft", "energy_above_hull_meV_per_atom": 0, "band_gap_eV": 3.44, "band_gap_with_spin_orbit_eV": 3.44, "magnetic_order": "none"}, "run_times": {"this_property": ["HSE06 single point with band energies, 2 runs (18 atoms): 15 s (12 k-points, bands at 1 k-point) and 30 s (18 k-points, bands at 6 k-points) on 16 vCPUs (AMD EPYC).", "HSE06+SOC single point with band energies (18 atoms, 12 k-points, bands at 1 k-point): 66 s on 32 vCPUs (Intel Xeon).", "Together these used 47 vCPU-minutes."]}}